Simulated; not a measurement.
{"formula": "AlPO4", "space_group": "Ima2", "property": "Bader charges", "method": {"name": "r²SCAN, with Bader's analysis of the density", "program": "our DFT code", "known_error": "In our tests on over 100 crystals, our DFT code's and VASP's mean charges of an element differed by 0.01 e in the median, and by about 0.3 e at most, in perchlorates, where our DFT code's match a calculation with all the electrons."}, "notes": ["A Bader charge is not an oxidation state: in a salt it's usually smaller, and in an alloy it also counts how the atoms share the space.", "Our own script averages the atoms' charges, and gives any maximum of the density on a bond between two like atoms of a non-metal or metalloid to those atoms.", "The remaining notes are on the crystal's structure and ground state.", "The gap in r²SCAN is typically 20 to 30% too narrow, by our tests."], "caution": "The crystal's structure or ground state is in some doubt; see the notes after the results.", "structure": {"cell": {"a": 18.91, "b": 13.599, "c": 8.428}, "sites": [["Al", "4b", 0.25, 0.1408, 0], ["Al", "8c", 0.0402, 0.6393, 0.5036], ["Al", "8c", 0.0992, 0.0564, 0.5041], ["P", "4b", 0.25, 0.1317, 0.384], ["P", "8c", 0.0391, 0.6428, 0.8771], ["P", "8c", 0.1013, 0.0571, 0.8767], ["O", "4b", 0.25, 0.1329, 0.2041], ["O", "4b", 0.25, 0.2364, 0.4474], ["O", "8c", 0.0604, 0.6294, 0.7038], ["O", "8c", 0.0411, 0.1295, 0.3943], ["O", "8c", 0.0499, 0.1149, 0.9814], ["O", "8c", 0.0606, 0.7449, 0.9325], ["O", "8c", 0.0778, 0.5669, 0.9785], ["O", "8c", 0.0893, 0.5534, 0.3973], ["O", "8c", 0.0888, 0.0854, 0.7035], ["O", "8c", 0.1766, 0.0818, 0.9234], ["O", "8c", 0.1849, 0.0773, 0.4433]], "relaxed_in": "r²SCAN", "starting_structure": "a calculated one from the Materials Project"}, "values": {"mean_charges_e": {"Al": 2.61, "P": 3.95, "O": -1.64}, "mean_basin_volumes_Å3": {"Al": 3.5, "P": 2.6, "O": 18.7}}, "ground_state": {"method": "r²SCAN", "program": "our DFT code", "energy_above_hull_meV_per_atom": 19, "magnetic_order": "none"}, "notes_on_the_results": {"notes": ["The basins leave out 25% of the cell, where the density is under 0.001 electrons per bohr³.", "The remaining notes are on the crystal's structure and ground state.", "The crystal's relaxation moved far from the starting structure.", "The crystal lies 19 meV per atom above another structure of this formula, a measured one (COD 9010367) in space group P3_121."]}, "run_times": {"this_property": ["Our DFT code, r²SCAN single point with Bader charges (60 atoms, 45 k-points): 73 s on 16 vCPUs (Intel Xeon)."]}}